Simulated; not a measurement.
{"formula": "CsRa2I5", "space_group": "Immm", "property": "spin–orbit splittings at the band edges", "method": {"name": "r²SCAN with spin–orbit coupling", "program": "dft", "known_error": "In our tests on 11 semiconductors with no atom heavier than tellurium, r²SCAN's split-off energies were typically 5% under the measured ones (in Carrier and Wei, arXiv:cond-mat/0403409), while its gaps are usually too narrow, and its spin splittings have had only one test against measurement (Sakano et al., arXiv:1205.3005)."}, "notes": ["The bands, and so the gap, were made self-consistent with spin–orbit coupling, with no atom moved.", "The crystal has an inversion, which with time reversal keeps every level twofold, so no band's spins are split.", "Coordinates of k are in the reciprocal axes of the conventional cell.", "The remaining notes are on the crystal's structure and ground state.", "Nearly all the compounds of Ra from which the hull is built are copies of like elements' compounds, so a missing competing phase is likelier than usual.", "The gap of a halide in r²SCAN+rVV10 is typically 25 to 35% too narrow, by our tests.", "With spin–orbit coupling a gap in r²SCAN+rVV10 is usually too narrow, so it needn't be nearer the real one than the gap without."], "values": {"r²SCAN_gap_without_the_coupling_eV": 3.64, "r²SCAN_gap_with_the_coupling_eV": 3.43, "valence_top_at": "Γ", "conduction_bottom_at": "zone-boundary point k = (0, 0, 1)", "valence_spin_splitting_meV": 0, "valence_spin_splitting_coefficient_α_eV_Å": 0, "conduction_spin_splitting_meV": 0, "conduction_spin_splitting_coefficient_α_eV_Å": 0}, "structure": {"cell": {"a": 5.153, "b": 8.77, "c": 18.017}, "sites": [["Cs", "2a", 0, 0, 0], ["Ra", "4j", 0.5, 0, 0.3112], ["I", "2d", 0.5, 0, 0.5], ["I", "8l", 0, 0.2688, 0.3535]], "relaxed_in": "r²SCAN+rVV10", "starting_structure": "a guess, made by putting other elements into another crystal's structure, with its cell estimated from like compounds, by learned potentials and a fit to DFT's volumes"}, "ground_state": {"method": "r²SCAN+rVV10", "program": "dft", "energy_above_hull_meV_per_atom": 65, "magnetic_order": "none"}, "notes_on_the_results": {"notes": ["Without the coupling, neither edge is a threefold level that lies clear of the other bands, so no split-off energy is given."]}, "run_times": {"this_property": ["r²SCAN single point, 2 runs (8 atoms): 18 s (24 k-points) and 39 s (120 k-points) on 4 vCPUs (Intel Xeon).", "r²SCAN single point with band energies, 2 runs (8 atoms, 24 k-points): 27 s (bands at 16 k-points) and 55 s (bands at 59 k-points) on 4 vCPUs (Intel Xeon).", "r²SCAN+SOC single point with band energies (8 atoms, 24 k-points, with a search for the band edges over many further k-points): 5.7 min on 16 vCPUs (Intel Xeon).", "Together these used 1.7 vCPU-hours."]}}